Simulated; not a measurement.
{"formula": "YSi3", "space_group": "I4/mmm", "property": "Bader charges", "method": {"name": "r²SCAN, with Bader's analysis of the density", "program": "our DFT code", "known_error": "In our tests on over 100 crystals, our DFT code's and VASP's mean charges of an element differed by 0.01 e in the median, and by about 0.3 e at most, in perchlorates, where our DFT code's match a calculation with all the electrons."}, "notes": ["A Bader charge is not an oxidation state: in a salt it's usually smaller, and in an alloy it also counts how the atoms share the space.", "Our own script averages the atoms' charges, and gives any maximum of the density on a bond between two like atoms of a non-metal or metalloid to those atoms.", "Electrons between the atoms, as in an electride, count as an atom's unless the density has a maximum there.", "The remaining notes are on the crystal's structure and ground state.", "A real form can lie above another if it is made at high pressure or temperature. DFT can also misrank two forms, as r²SCAN puts rutile above anatase, and hcp Co above bcc."], "caution": "The crystal's structure or ground state is in some doubt; see the notes after the results.", "structure": {"cell": {"a": 7.212, "c": 10.865}, "sites": [["Y", "4d", 0, 0.5, 0.25], ["Y", "4e", 0, 0, 0.1707], ["Si", "8i", 0.3287, 0, 0], ["Si", "16m", 0.187, 0.187, 0.3896]], "relaxed_in": "r²SCAN", "starting_structure": "a calculated one from the Materials Project"}, "values": {"mean_charges_e": {"Y": 1.6, "Si": -0.53}, "mean_basin_volumes_Å3": {"Y": 15.0, "Si": 18.5}}, "ground_state": {"method": "r²SCAN", "program": "our DFT code", "energy_above_hull_meV_per_atom": 161, "magnetic_order": "none"}, "notes_on_the_results": {"notes": ["The remaining notes are on the crystal's structure and ground state.", "Another structure of this formula, one built by analogy with a form of YGe₃, in space group Cmcm, lies 19 meV per atom below the crystal."]}, "run_times": {"this_property": ["Our DFT code, r²SCAN single point with Bader charges (16 atoms, 7×7×7 k-mesh): 27 s on 4 vCPUs (AMD EPYC)."]}}